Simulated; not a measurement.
{"formula": "Ag2Ga4Al3", "space_group": "C2/m", "property": "relaxed structure and formation energy", "method": {"name": "r²SCAN", "program": "dft", "known_error": "On alloys and other crystals with few anions or none in our tests, it missed measured formation enthalpies by 0.05 eV per atom and volumes by 1.5% on average. Its competing phases and elements may have used any of our builds. Put on one zero, their energies agreed within 0.13 meV per atom in nine of ten, but about one magnetic run in fifty ended in another state."}, "notes": ["The hull is built from a list of measured and predicted phases of these elements, in the same method. Most of those were relaxed by a learned potential and then loosely by DFT, which in a few left the potential's cell as it was.", "In our tests the cohesive energies of 22 transition metals missed by 0.4 eV per atom on average, and a compound carries its elements' errors in proportion.", "The states at the Fermi level are averaged over about 0.1 eV.", "A label such as Ga1 counts that element's sites, in the structure's order.", "The formation energy is relative to fcc Ag, α-Ga and fcc Al.", "Our list of phases has no other structure of this formula, so none was compared."], "caution": "Some of these results are doubtful; see the notes after them.", "values": {"formation_energy_eV_per_atom": 0.06, "energy_above_hull_meV_per_atom": 79, "cohesive_energy_eV_per_atom": 3.04, "band_gap_eV": 0.0, "states_at_fermi_level_per_eV_per_atom": 0.3, "unenhanced_sommerfeld_coefficient_mJ_per_K2_per_mol_of_atoms": 0.71, "density_g_per_cm3": 5.95, "volume_Å3_per_atom": 17.85, "magnetic_order": "none", "dimensions_of_bonding": 3, "is_polar": false, "nearest_neighbours_Å": {"Ga–Ga": 2.51, "Ga–Al": 2.67, "Ag–Ga": 2.69, "Ag–Al": 2.73}, "neighbours": {"Ag": "4 Ga (2 at 2.69, 1 at 2.99 and 1 at 3.21 Å), 4 Al (2 at 2.73 and 2 at 2.80 Å) and 2 Ag at 2.85 Å", "Ga1": "3 Al (1 at 2.67 and 2 at 2.74 Å), 3 Ag (2 at 2.69 and 1 at 3.21 Å) and 2 Ga at 2.85 Å", "Ga2": "3 Ga (1 at 2.51 and 2 at 2.85 Å), 4 Al (2 at 2.73 and 2 at 2.78 Å) and 1 Ag at 2.99 Å", "Al1": "4 Ag at 2.73 Å, 4 Ga at 2.78 Å and 4 Al (2 at 2.85 and 2 at 3.01 Å) [cuboctahedron]", "Al2": "5 Ga (1 at 2.67, 2 at 2.73 and 2 at 2.74 Å), 2 Ag at 2.80 Å and 3 Al (2 at 2.85 and 1 at 3.01 Å)"}, "lowest_mixture_of_other_formulas": [{"formula": "AgAl", "space_group": "Pmmn", "share_of_atoms": 0.444, "formation_energy_eV_per_atom": -0.043, "structure_is_from": "Alexandria"}, {"formula": "Ga", "share_of_atoms": 0.444}, {"formula": "Al", "share_of_atoms": 0.111}], "energy_above_that_mixture_meV_per_atom": 79}, "structure": {"cell": {"a": 18.768, "b": 2.849, "c": 6.809, "beta": 118.08}, "sites": [["Ag", "4i", 0.3735, 0, 0.6863], ["Ga", "4i", 0.2035, 0, 0.692], ["Ga", "4i", 0.4633, 0, 0.2913], ["Al", "2a", 0, 0, 0], ["Al", "4i", 0.1635, 0, 0.0202]], "relaxed_in": "r²SCAN", "before_relaxation": {"source": "a calculated one from the Alexandria database", "space_group": "C2/m", "cell": {"a": 15.912, "b": 3.464, "c": 6.221, "beta": 106.69}, "sites": [["Ag", "4i", 0.3935, 0, 0.6868], ["Ga", "4i", 0.2083, 0, 0.6368], ["Ga", "4i", 0.4285, 0, 0.2718], ["Al", "2a", 0, 0, 0], ["Al", "4i", 0.1818, 0, 0.0482]]}}, "notes_on_the_results": {"notes": ["DFT reaches this structure both by itself and after a learned potential has taken the relaxation's first steps. No distortion of lower symmetry was looked for, except any that an order of spins or orbitals brings, so the crystal may be unstable against one.", "The crystal's relaxation moved far from the starting structure.", "No moments survive from a start with parallel spins."]}, "run_times": {"relaxation_and_ground_state": ["The learned potential PET-MAD, first guess at the structure, which DFT may not use (9 atoms): 19 s on 4 vCPUs (AMD EPYC).", "r²SCAN single point, 3 runs (9 atoms): from 10 s (225 k-points, light settings) to 20 s (60 k-points, spin-polarised) on 4 vCPUs (Intel Xeon), summing to 49 s.", "r²SCAN single point, 2 runs (9 atoms): 7 s (225 k-points, spin-polarised, light settings) and 14 s (648 k-points) on 16 vCPUs (Intel Xeon).", "r²SCAN relaxation, 3 runs (9 atoms): from 13 s (300 k-points, 7 steps) to 27 s (648 k-points, 5 steps) on 16 vCPUs (Intel Xeon), summing to 62 s.", "r²SCAN relaxation (9 atoms, 96 k-points, 6 steps): 18 s on 4 vCPUs (Intel Xeon).", "r²SCAN single point with band energies (9 atoms, 320 k-points, bands at 414 k-points): 12 s on 16 vCPUs (Intel Xeon).", "Together these used 31 vCPU-minutes."]}}